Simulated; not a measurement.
{"formula": "Ca2Rh2Al3", "space_group": "C2/m", "property": "optical response and colour of a metal", "method": {"name": "r²SCAN", "program": "dft", "known_error": "In our tests on 21 metals, its reflectance near 633 nm missed the measured one by 4 percentage points in the median, but by 19 to 28 in copper, TiN and AuAl₂, and in an earlier test by 38 in VN."}, "notes": ["The spectrum is that of independent particles, without local fields or spin–orbit coupling. The free electrons' damping isn't calculated, but taken as 0.1 eV. The transitions between bands are smeared by 0.1 eV, and their lifetimes, which would smooth peaks and dips, are left out.", "A reflectance is a flat surface's at normal incidence, and the colour is that of its mirror reflection in daylight. They and ε are means over polarisations. The film is free-standing and has that mean ε, and the sunlight is AM1.5G. The sphere is far smaller than the wavelength, and a value for a range is a mean over photon energy. The dip is the lowest clear local minimum from 390 to 750 nm, and its place is only rough.", "The lowest plasmon is taken as the first energy at which ε₁ rises through zero with an ε₂ under 2, or under 5 if that zero is sharp. The strongest peak of energy loss can lie far higher. Over 8 eV ε₁ often grazes zero, so the plasmon can be many eV wide, and another zero could have counted. Its energy hasn't been tested against measurement."], "values": {"unscreened_plasma_energy_of_free_electrons_eV": 3.96, "least_unscreened_plasma_energy_over_polarisations_eV": 2.89, "polarisation_of_plasmon_and_onset": "in the direction in which the crystal conducts best", "lowest_plasmon_eV": 14.29, "interband_onset_eV": null, "reflectance_percent": {"450 nm": 47, "550 nm": 47, "633 nm": 50, "650 nm": 52}, "permittivity_at_633_nm": {"ε1": -3.4, "ε2": 9.3}, "dip_in_reflectance": {"wavelength_nm": 580, "reflectance_percent": 46}, "interband_ε2": {"0.5 eV": 59, "0.75 eV": 39, "1 eV": 34, "1.25 eV": 24, "1.5 eV": 18, "2 eV": 9.1, "3 eV": 9.7, "5 eV": 4.2}, "plasmonic_quality_−ε1/ε2_at_633_nm": 0.36, "colour_CIELAB": {"L*": 75, "a*": -1, "b*": 0, "C*": 1}, "sunlight_absorbed_by_an_opaque_piece_percent": 42, "daylight_through_a_10_nm_film_percent": 39, "width_of_hyperbolic_range_eV": 0.0, "absorption_of_a_small_sphere_in_water_um2_per_um3": {"400 to 700 nm": 23, "700 to 1350 nm": 6.6}, "mean_interband_ε2_from_800_to_2500_nm": 33}, "structure": {"cell": {"a": 10.71, "b": 3.992, "c": 7.309, "beta": 117.28}, "sites": [["Ca", "4i", 0.3597, 0, 0.2292], ["Rh", "4i", 0.3726, 0, 0.7904], ["Al", "2a", 0, 0, 0], ["Al", "4i", 0.1524, 0, 0.4373]], "relaxed_in": "r²SCAN", "starting_structure": "a calculated one from the Open Quantum Materials Database"}, "ground_state": {"method": "r²SCAN", "program": "dft", "energy_above_hull_meV_per_atom": 16, "magnetic_order": "none"}, "notes_on_the_results": {"notes": ["The free electrons' plasma energy is 3.96 eV (5.0 along b, 3.7 at 50° from c and 2.9 at 23° from a). The plasmon is given for light polarised in the direction in which the crystal conducts best. With the transitions between bands, the lowest plasmon lies at 14.29 eV, where that polarisation's ε₁ rises through zero and ε₂, with the free electrons' part, is 0.66.", "For light polarised in the direction in which the crystal conducts best, the ε₂ of the transitions between bands is already over 1 at 0.3 eV, the lowest energy that is looked at, so no onset is given. A clear window, in which it stays under 1 just above the plasmon, is looked for only where the plasmon lies under 5 eV.", "At 633 nm, by axis, ε is −12 + 10i along b, −0.74 + 7.4i at 38° from a and 2.2 + 10i at 10° from c. Depending on the polarisation, the reflectance runs from 39 to 71%, a contrast of 32 points.", "The absorption of a small sphere of it in water has no strong, clear peak between 0.5 and 5 eV, but rises to 95 μm² per μm³ by 5 eV. The sphere's plasmon needs ε₁ near −3.5 and a small ε₂.", "From 1.78 eV to 7.23 eV, ε₁ is negative for one polarisation and positive for another, and that is the widest of several such stretches. But to count as hyperbolic it has to be larger in size than ε₂ in both, and no such range is 0.05 eV wide. Within that stretch it comes nearest at 2.28 eV, where ε is −8.4 + 11i along b and 6.4 + 11i at 53° from c."]}, "run_times": {"this_property": ["r²SCAN single point with independent-particle optics (7 atoms, 450 k-points, 61 empty bands, k·p interpolation between the k-points): 12 min on 4 vCPUs (AMD EPYC)."]}}